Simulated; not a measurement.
{"material": "amorphous SiO₂/largely crystalline HfO₂ with an oxide layer of 75% Li and 25% Al", "family": "dipole layers between amorphous silica and largely crystalline hafnia", "design": {"dopant": "Al", "codopant": "Li", "share": 75}, "added_cations_1e14_per_cm2": {"Al": 1.81, "Li": 5.44}, "method": "Learned potentials made this structure. NEP89 quenched the two films, and PET-MAD relaxed them, and then, with every mass set to 25 u, melted the middle of the stack at 5000 K, held it at 3200 K for 4.5 ps, cooled it to 1400 K in 9 ps and then to 100 K, and relaxed it. r²SCAN at 500 eV (PAW, Γ point, dipole correction) then relaxed it for up to 12 steps, towards 0.12 eV/Å. Atoms tagged 0 stayed where the potentials put them, and those tagged 2 moved as one body. The undoped stacks' and crystalline oxides' values were calculated beforehand in the DFT code, with the same PAW files. A threshold shift is the vacuum step of a blank, which is the same stack with a layer of HfO₂, less this stack's.", "check_against_measurements": "This method missed its check: for six elements, differences between mean shifts were 0.32 V off, where 0.25 was allowed and predicting no change gives 0.44. That supports a large change's direction, and not its size. The other quantities are unchecked. Measured with Al alone, in other stacks: +40 mV for each 10¹⁴/cm² (Suarez-Segovia et al., IEEE Electron Device Letters), and +0.12 V for 0.56 nm of its oxide (Zheng et al., IEEE Transactions on Electron Devices, 2022). No measured shift was compared for Li.", "limits": "There is no silicon channel, gate metal or fixed charge, and the layer was put at the interface by hand. The potentials have no explicit long-range electrostatics. PET-MAD's energies favour large dipoles more than r²SCAN's do, so it probably exaggerates differences between layers. The slab's free faces can set its gap. The melt's height is fixed by an assumed volume for each oxide, which the added thickness mostly repeats.", "note": "This is one small glass. Its step scatters from glass to glass by 0.6 to 1.2 V, depending on the layer, so only the mean of many is a prediction. A state's shares are as the DFT code divides it among the atoms, and another division would give other shares.", "zero_of_the_shifts": "The blank only adds HfO₂ to HfO₂, which should shift nothing, yet its vacuum step lies 0.26 ± 0.05 V from that of the stack with no layer, for an unknown cause. So the zero of these shifts is unsure by about that much, and those from the blank were mostly more negative than the measured ones.", "threshold_shift_of_all_cells_V": {"mean": -0.633, "standard_error": 0.081, "cells": 126, "mean_from_the_stack_with_no_layer": -0.372}, "r2SCAN": {"vacuum_step_hafnia_less_silica_eV": -1.683, "slab_gap_eV": 3.846, "highest_filled_state_shares": {"O": 0.96, "Si": 0.03, "Hf": 0.0, "Li": 0.01, "Al": 0.0}, "lowest_empty_state_shares": {"O": 0.39, "Si": 0.0, "Hf": 0.61, "Li": 0.0, "Al": 0.0}, "threshold_shift_V": 0.313, "largest_force_left_eV_per_angstrom": 0.067, "dopants": {"Al": {"effective_coordination_number": 4.38, "oxygen_bond_angstrom": 1.793, "share_of_its_oxygens_on_Si": 0.33, "share_of_its_oxygens_on_Hf": 0.67}, "Li": {"effective_coordination_number": 3.3, "oxygen_bond_angstrom": 1.997, "share_of_its_oxygens_on_Si": 0.6, "share_of_its_oxygens_on_Hf": 0.6}}, "Si_O_Si_bridges": 42, "oxygens_on_one_Si": 13, "O_O_bonds": 0}, "structure_from_the_learned_potentials": {"cell_angstrom": [10.5, 10.5, 28.0], "elements": "O O Si O O O O Si Si O O Si O O O Si O O Si Si Si O O Si O O O Si O O Si Si O O O O O Si Si O O O Si Si O O Si O O Si O O O O O O O O O Si O Si Si O O O O Si Si O O Si Hf O O O Hf Hf O O O Hf O Hf O Hf Hf O O Hf Hf O O O O Hf O O O O Hf Hf O Hf Hf O O O O O O O O O Hf Hf Hf Hf O O O O O Hf O O Hf O O O O Hf O O O Hf Hf O O O Hf O O O O Li O Li Al Li Li Li O O O O Al Li", "tags": "10001011101011000110110111110011001110110101000100010101111001010000100011221212111121222222212221121212211211221112122212211111111212221122122111111111111111", "positions_angstrom": [[10.029, 3.136, 10.139], [0.514, 7.755, 8.215], [7.578, 5.099, 6.253], [5.448, 2.96, 7.607], [9.969, 0.98, 11.624], [6.96, 9.418, 6.036], [0.846, 3.7, 15.127], [7.374, 3.382, 11.525], [2.662, 0.527, 9.675], [1.35, 4.02, 5.669], [2.22, 1.313, 13.386], [0.034, 3.964, 6.653], [1.304, 1.346, 9.774], [7.092, 8.066, 12.168], [3.249, 5.728, 5.899], [6.077, 6.374, 8.507], [7.47, 6.648, 5.679], [10.166, 5.98, 10.194], [10.241, 1.532, 10.156], [3.808, 7.034, 6.663], [5.293, 5.524, 11.469], [5.875, 4.024, 11.558], [5.039, 7.69, 5.834], [4.515, 9.165, 14.918], [10.212, 4.473, 12.736], [7.275, 2.118, 10.45], [5.818, 10.398, 10.945], [4.544, 6.093, 14.39], [6.71, 7.757, 7.94], [0.316, 5.029, 7.845], [6.966, 0.577, 9.947], [2.9, 10.488, 12.751], [4.504, 6.445, 8.037], [2.979, 3.756, 7.74], [7.864, 2.975, 13.026], [3.12, 0.079, 11.17], [8.341, 4.629, 11.08], [4.164, 3.02, 8.564], [10.108, 4.497, 11.063], [0.885, 7.594, 14.922], [4.05, 3.232, 5.416], [2.136, 6.076, 9.26], [5.555, 2.891, 6.001], [0.717, 8.982, 14.101], [9.461, 0.794, 8.847], [3.743, 1.508, 8.973], [9.966, 0.881, 7.318], [8.069, 9.964, 10.465], [0.534, 10.145, 7.005], [2.902, 4.169, 6.149], [2.411, 9.718, 8.744], [6.074, 6.231, 10.155], [6.595, 4.036, 5.489], [5.41, 6.04, 12.997], [0.008, 2.388, 7.041], [4.086, 7.697, 14.342], [7.51, 10.484, 13.026], [1.515, 4.398, 11.149], [3.685, 5.916, 11.324], [0.559, 6.25, 8.856], [9.084, 4.483, 6.088], [7.062, 9.582, 11.734], [1.488, 8.949, 7.659], [3.962, 3.985, 9.869], [8.576, 0.774, 6.508], [6.12, 1.372, 5.826], [6.996, 5.216, 7.789], [7.029, 0.372, 6.762], [2.739, 5.011, 10.314], [2.605, 8.134, 6.773], [6.599, 0.377, 8.386], [6.583, 7.89, 6.316], [1.206, 1.624, 15.024], [2.754, 8.962, 18.702], [6.553, 5.546, 22.576], [1.634, 0.298, 20.77], [4.467, 3.692, 18.466], [2.745, 9.045, 21.051], [8.446, 3.627, 16.577], [9.411, 3.796, 20.571], [8.46, 5.506, 14.937], [1.908, 5.272, 16.313], [8.193, 2.055, 18.968], [9.187, 3.759, 14.33], [4.111, 2.048, 22.54], [1.664, 8.557, 16.825], [0.158, 0.295, 22.157], [4.164, 0.299, 20.576], [9.359, 2.048, 22.531], [2.748, 2.048, 21.06], [7.995, 5.545, 21.048], [9.358, 5.551, 22.527], [6.554, 9.041, 22.576], [2.858, 2.088, 19.01], [1.302, 2.046, 22.584], [5.409, 0.292, 22.161], [4.161, 3.795, 20.576], [0.085, 1.84, 18.013], [1.05, 10.019, 15.341], [6.88, 3.793, 20.769], [4.223, 7.358, 18.439], [5.408, 7.293, 22.154], [1.915, 9.147, 12.964], [5.409, 3.794, 22.161], [7.997, 2.045, 21.053], [5.141, 1.788, 17.838], [3.478, 5.542, 18.988], [1.631, 3.796, 20.77], [3.04, 6.977, 16.816], [6.178, 4.305, 17.884], [9.408, 7.295, 20.564], [6.881, 0.294, 20.766], [0.094, 9.228, 17.963], [8.58, 5.557, 18.686], [9.378, 3.633, 18.325], [0.156, 3.796, 22.159], [6.881, 8.977, 17.24], [2.745, 5.548, 21.054], [1.3, 5.548, 22.578], [9.412, 0.3, 20.569], [6.043, 7.055, 17.722], [4.159, 7.293, 20.57], [6.554, 2.042, 22.58], [3.84, 0.366, 18.05], [5.273, 9.423, 18.323], [0.767, 4.214, 17.82], [9.308, 0.326, 18.413], [8.35, 7.486, 16.741], [2.305, 1.346, 16.697], [0.584, 6.765, 17.294], [3.588, 9.584, 16.215], [0.156, 7.295, 22.151], [8.206, 8.976, 18.956], [1.628, 7.296, 20.759], [4.111, 9.044, 22.526], [7.995, 9.044, 21.046], [7.2, 5.545, 16.649], [7.942, 0.188, 17.012], [6.879, 7.295, 20.759], [1.303, 9.042, 22.576], [9.528, 7.394, 18.398], [9.36, 9.046, 22.521], [4.109, 5.548, 22.531], [9.79, 1.609, 14.388], [6.068, 9.106, 15.366], [6.974, 2.099, 17.411], [5.585, 5.648, 15.508], [7.492, 8.755, 13.95], [1.703, 2.656, 17.79], [3.106, 7.51, 12.58], [7.96, 6.676, 11.153], [1.621, 4.429, 13.163], [9.771, 9.327, 13.549], [4.226, 10.144, 13.635], [3.077, 5.352, 14.485], [3.081, 3.836, 17.0], [9.178, 0.494, 13.092], [9.582, 6.937, 15.302]]}, "structure_after_r2SCAN": {"cell_angstrom": [10.5, 10.5, 28.0], "elements": "O O Si O O O O Si Si O O Si O O O Si O O Si Si Si O O Si O O O Si O O Si Si O O O O O Si Si O O O Si Si O O Si O O Si O O O O O O O O O Si O Si Si O O O O Si Si O O Si Hf O O O Hf Hf O O O Hf O Hf O Hf Hf O O Hf Hf O O O O Hf O O O O Hf Hf O Hf Hf O O O O O O O O O Hf Hf Hf Hf O O O O O Hf O O Hf O O O O Hf O O O Hf Hf O O O Hf O O O O Li O Li Al Li Li Li O O O O Al Li", "tags": "10001011101011000110110111110011001110110101000100010101111001010000100011221212111121222222212221121212211211221112122212211111111212221122122111111111111111", "positions_angstrom": [[10.076, 3.109, 10.075], [0.514, 7.755, 8.215], [7.578, 5.099, 6.253], [5.448, 2.96, 7.607], [10.005, 0.913, 11.568], [6.96, 9.418, 6.036], [1.063, 3.452, 14.996], [7.458, 3.248, 11.459], [2.687, 0.51, 9.661], [1.35, 4.02, 5.669], [2.366, 1.099, 13.341], [0.034, 3.964, 6.653], [1.339, 1.33, 9.78], [7.086, 7.936, 12.086], [3.249, 5.728, 5.899], [6.077, 6.374, 8.507], [7.47, 6.648, 5.679], [10.185, 5.949, 10.2], [10.273, 1.51, 10.126], [3.808, 7.034, 6.663], [5.332, 5.289, 11.34], [5.926, 3.78, 11.352], [5.039, 7.69, 5.834], [4.744, 8.88, 14.682], [10.33, 4.34, 12.673], [7.478, 1.992, 10.396], [5.921, 10.366, 10.944], [4.734, 5.823, 14.221], [6.71, 7.757, 7.94], [0.316, 5.029, 7.845], [7.073, 0.481, 9.918], [3.073, 10.321, 12.655], [4.504, 6.445, 8.037], [2.979, 3.756, 7.74], [7.924, 2.812, 12.958], [3.246, 0.021, 11.09], [8.391, 4.544, 11.083], [4.164, 3.02, 8.564], [10.159, 4.443, 11.02], [1.097, 7.346, 14.663], [4.05, 3.232, 5.416], [2.146, 6.12, 9.264], [5.555, 2.891, 6.001], [0.88, 8.763, 13.917], [9.461, 0.794, 8.847], [3.743, 1.508, 8.973], [9.966, 0.881, 7.318], [8.124, 9.795, 10.386], [0.534, 10.145, 7.005], [2.902, 4.169, 6.149], [2.411, 9.718, 8.744], [6.103, 6.123, 10.121], [6.595, 4.036, 5.489], [5.633, 5.687, 12.874], [0.008, 2.388, 7.041], [4.281, 7.428, 14.102], [7.642, 10.289, 12.982], [1.564, 4.341, 11.057], [3.746, 5.85, 11.33], [0.559, 6.25, 8.856], [9.084, 4.483, 6.088], [7.119, 9.457, 11.672], [1.488, 8.949, 7.659], [4.024, 4.043, 9.83], [8.576, 0.774, 6.508], [6.12, 1.372, 5.826], [6.996, 5.216, 7.789], [7.029, 0.372, 6.762], [2.766, 5.033, 10.277], [2.605, 8.134, 6.773], [6.599, 0.377, 8.386], [6.583, 7.89, 6.316], [1.328, 1.36, 14.964], [3.072, 8.657, 18.462], [6.923, 5.233, 22.291], [2.004, -0.015, 20.485], [4.787, 3.369, 18.185], [3.115, 8.732, 20.767], [8.74, 3.371, 16.321], [9.78, 3.483, 20.287], [8.582, 5.278, 14.716], [2.187, 4.96, 16.125], [8.583, 1.745, 18.683], [9.326, 3.502, 14.198], [4.48, 1.735, 22.256], [1.94, 8.251, 16.577], [0.528, -0.018, 21.872], [4.534, -0.014, 20.291], [9.729, 1.734, 22.247], [3.118, 1.735, 20.776], [8.364, 5.232, 20.764], [9.727, 5.238, 22.243], [6.924, 8.728, 22.292], [3.165, 1.777, 18.746], [1.671, 1.733, 22.299], [5.779, -0.021, 21.876], [4.531, 3.482, 20.292], [0.379, 1.526, 17.438], [1.199, 9.754, 15.194], [7.25, 3.48, 20.484], [4.526, 7.07, 18.161], [5.778, 6.98, 21.87], [2.088, 8.977, 12.807], [5.778, 3.481, 21.877], [8.366, 1.732, 20.769], [5.459, 1.468, 17.584], [3.796, 5.231, 18.7], [2.001, 3.483, 20.486], [3.324, 6.684, 16.565], [6.505, 3.965, 17.634], [9.778, 6.982, 20.28], [7.251, -0.019, 20.482], [0.418, 8.905, 17.759], [8.884, 5.255, 18.433], [9.699, 3.353, 18.047], [0.526, 3.483, 21.875], [7.18, 8.694, 16.981], [3.114, 5.234, 20.77], [1.67, 5.235, 22.293], [9.782, -0.014, 20.285], [6.384, 6.775, 17.54], [4.529, 6.98, 20.286], [6.923, 1.729, 22.296], [4.132, 0.072, 17.774], [5.562, 9.11, 18.028], [1.108, 3.897, 17.705], [9.639, 0.026, 18.093], [8.647, 7.222, 16.476], [2.671, 1.03, 16.454], [0.867, 6.442, 17.037], [3.818, 9.263, 15.98], [0.526, 6.982, 21.867], [8.521, 8.698, 18.678], [1.997, 6.983, 20.475], [4.481, 8.73, 22.242], [8.364, 8.731, 20.762], [7.428, 5.293, 16.427], [8.26, -0.112, 16.724], [7.248, 6.982, 20.474], [1.672, 8.729, 22.292], [9.819, 7.098, 18.121], [9.73, 8.733, 22.237], [4.479, 5.235, 22.247], [9.918, 1.37, 14.292], [6.29, 8.795, 15.146], [7.291, 1.795, 17.099], [5.738, 5.415, 15.388], [7.691, 8.505, 13.786], [2.043, 2.359, 17.521], [3.157, 7.324, 12.503], [7.947, 6.528, 11.15], [1.763, 4.177, 13.046], [9.933, 9.107, 13.362], [4.431, 9.916, 13.458], [3.277, 5.069, 14.301], [3.382, 3.505, 16.741], [9.3, 0.281, 13.006], [9.791, 6.653, 14.986]]}, "run_times": ["melt and quench of 2 cells with the learned potential PET-MAD, 64 runs (158 atoms): 1,994 to 8,509 s each on 4 vCPUs (AMD EPYC, Intel Xeon).", "r²SCAN relaxation, 126 runs (158 atoms): 89 to 1,089 s each on 16 vCPUs (AMD EPYC, Intel Xeon).", "HSE06 single point, 4 runs (158 atoms): 384 to 628 s each on 16 vCPUs (AMD EPYC, Intel Xeon)."]}